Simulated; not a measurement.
{"formula": "Cu6InAl", "space_group": "Pmm2", "property": "Bader charges", "method": {"name": "r²SCAN, with Bader's analysis of the density", "program": "our DFT code", "known_error": "In our tests on over 100 crystals, our DFT code's and VASP's mean charges of an element differed by 0.01 e in the median, and by about 0.3 e at most, in perchlorates, where our DFT code's match a calculation with all the electrons."}, "notes": ["Sites are numbered by element in the order of the structure's list, and are given only where an element's atoms differ by 0.05 e or more.", "A Bader charge is not an oxidation state: in a salt it's usually smaller, and in an alloy it also counts how the atoms share the space.", "Our own script averages the atoms' charges, and gives any maximum of the density on a bond between two like atoms of a non-metal or metalloid to those atoms.", "Electrons between the atoms, as in an electride, count as an atom's unless the density has a maximum there."], "values": {"mean_charges_e": {"Cu": -0.31, "In": 0.4, "Al": 1.48}, "charges_of_unlike_sites_e": {"Cu1": -0.3, "Cu2": -0.25, "Cu3": -0.33, "Cu4": -0.33}, "mean_basin_volumes_Å3": {"Cu": 13.3, "In": 15.8, "Al": 8.1}}, "structure": {"cell": {"a": 4.258, "b": 5.348, "c": 4.55}, "sites": [["Cu", "1a", 0, 0, 0], ["Cu", "1d", 0.5, 0.5, 0.3672], ["Cu", "2g", 0, 0.236, 0.5007], ["Cu", "2h", 0.5, 0.2352, 0.8291], ["In", "1b", 0, 0.5, 1], ["Al", "1c", 0.5, 0, 0.3315]], "relaxed_in": "r²SCAN", "starting_structure": "a calculated one from the Alexandria database"}, "ground_state": {"method": "r²SCAN", "program": "our DFT code", "energy_above_hull_meV_per_atom": 29, "magnetic_order": "none"}, "run_times": {"this_property": ["Our DFT code, r²SCAN single point with Bader charges (8 atoms, 864 k-points): 54 s on 4 vCPUs (AMD EPYC)."]}}